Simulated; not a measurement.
{"formula": "C10H4O2S4", "space_group": "P-1", "property": "relaxed structure and formation energy", "method": {"name": "r²SCAN+rVV10", "program": "dft", "known_error": "On molecular and organic crystals with hydrogen in our tests, none with a Hubbard U, it put 14 formation energies 0.1 eV per atom below their measured enthalpies, and made volumes 5% too small, on average. Its competing phases and elements may have used any of our builds. Put on one zero, their energies agreed within 0.13 meV per atom in nine of ten, but about one magnetic run in fifty ended in another state."}, "notes": ["The hull is built from a list of measured and predicted phases of these elements, in the same method. Most of those were relaxed by a learned potential and then loosely by DFT, which in a few left the potential's cell as it was.", "The formation energy leaves out zero-point energy, which matters with so much hydrogen.", "The cohesive energy is relative to free atoms, and not to free molecules.", "An organic compound can lie far above the hull and still keep, since its bonds change only over high barriers.", "The groups are judged by their atoms' distances, and leave out bonds to metals.", "A label such as C1 counts that element's sites, in the structure's order.", "The formation energy is relative to graphite, H₂ molecules, O₂ molecules and orthorhombic S₈.", "Our list of phases has no other structure of this formula, so none was compared."], "caution": "Some of these results are doubtful; see the notes after them.", "values": {"formation_energy_eV_per_atom": -0.061, "energy_above_hull_meV_per_atom": 259, "cohesive_energy_eV_per_atom": 5.28, "band_gap_eV": 1.06, "gap_is_direct": false, "least_direct_gap_eV": 1.09, "density_g_per_cm3": 1.88, "volume_Å3_per_atom": 12.58, "magnetic_order": "none", "covalent_groups_of_non_metals_per_formula_unit": {"C10H4O2S4": 1}, "dimensions_of_bonding": 0, "is_polar": false, "nearest_neighbours_Å": {"C–H": 1.08, "C–O": 1.23, "C–C": 1.37, "C–S": 1.75, "S–S": 2.04}, "neighbours": {"C1, C2, C3 and C4": "1 H at 1.08 Å and 2 C at 1.39 Å (C–C–C 120°)", "C5 and C6": "3 C at 1.39 to 1.47 Å", "C7 and C9": "1 O at 1.23 Å and 2 C at 1.47 to 1.49 Å", "C8 and C10": "2 C at 1.37 to 1.49 Å (120 to 121° apart) and 1 S at 1.75 Å", "H1, H2, H3 and H4": "1 C at 1.08 Å", "O1 and O2": "1 C at 1.23 Å", "S1 and S4": "2 S at 2.04 to 2.07 Å (100° apart)", "S2 and S3": "1 C at 1.75 Å and 1 S at 2.04 Å (C–S–S 103 to 105°)"}, "lowest_mixture_of_other_formulas": [{"formula": "C", "share_of_atoms": 0.5}, {"formula": "H2O", "space_group": "R-3", "share_of_atoms": 0.3, "formation_energy_eV_per_atom": -1.067, "structure_is_from": "the Materials Project"}, {"formula": "S", "share_of_atoms": 0.2}], "energy_above_that_mixture_meV_per_atom": 259}, "measured": ["Measured at 173 K: a = 7.263 Å, b = 8.219 Å, c = 9.422 Å, α = 82.36°, β = 79.25° and γ = 70.38° (Decken et al., Dalton transactions, 2011; COD 7014582). The relaxed volume is 3.1% smaller. In the measured cell, the relaxed fractional coordinates put every atom but H within 0.10 Å of its measured place, and every H within 0.22 Å. A measured place of H is often rough, above all where it was found with X-rays, which hardly see H and put it too near the atom that it is bonded to.", "Measured: volume 12.97 Å³/atom (173 K, diffraction)."], "structure": {"cell": {"a": 7.101, "b": 8.164, "c": 9.364, "alpha": 82.61, "beta": 79.94, "gamma": 70.72}, "sites": [["C", "2i", 0.2224, 0.4179, 0.3132], ["C", "2i", 0.2252, 0.2855, 0.2321], ["C", "2i", 0.2352, 0.5755, 0.2434], ["C", "2i", 0.2372, 0.311, 0.0816], ["C", "2i", 0.2457, 0.6027, 0.0928], ["C", "2i", 0.2454, 0.4703, 0.0116], ["C", "2i", 0.2558, 0.7714, 0.0201], ["C", "2i", 0.2527, 0.8022, 0.8604], ["C", "2i", 0.2569, 0.4982, 0.8522], ["C", "2i", 0.2653, 0.6693, 0.7803], ["H", "2i", 0.2123, 0.3972, 0.4307], ["H", "2i", 0.2184, 0.1609, 0.285], ["H", "2i", 0.2381, 0.6799, 0.3029], ["H", "2i", 0.2411, 0.2076, 0.0184], ["O", "2i", 0.266, 0.8869, 0.0871], ["O", "2i", 0.2585, 0.3858, 0.7765], ["S", "2i", 0.1459, 0.0642, 0.6114], ["S", "2i", 0.2487, 0.0168, 0.8078], ["S", "2i", 0.279, 0.6587, 0.593], ["S", "2i", 0.3645, 0.8681, 0.4991]], "relaxed_in": "r²SCAN+rVV10", "before_relaxation": {"source": "a measured one from the Crystallography Open Database", "space_group": "P-1", "cell": {"a": 7.263, "b": 8.219, "c": 9.422, "alpha": 82.36, "beta": 79.25, "gamma": 70.38}, "sites": [["C", "2i", 0.2225, 0.4197, 0.3055], ["C", "2i", 0.2287, 0.2869, 0.2261], ["C", "2i", 0.2323, 0.5774, 0.2371], ["C", "2i", 0.2403, 0.3125, 0.0754], ["C", "2i", 0.2434, 0.6047, 0.0869], ["C", "2i", 0.2465, 0.4719, 0.0062], ["C", "2i", 0.2509, 0.7737, 0.0142], ["C", "2i", 0.2516, 0.8034, 0.8537], ["C", "2i", 0.258, 0.5003, 0.8466], ["C", "2i", 0.2641, 0.6714, 0.7747], ["H", "2i", 0.2115, 0.4023, 0.4081], ["H", "2i", 0.2249, 0.1785, 0.274], ["H", "2i", 0.2313, 0.6665, 0.2923], ["H", "2i", 0.2441, 0.2221, 0.0207], ["O", "2i", 0.257, 0.8899, 0.0805], ["O", "2i", 0.2641, 0.3873, 0.7718], ["S", "2i", 0.1481, 0.062, 0.6048], ["S", "2i", 0.2492, 0.0161, 0.798], ["S", "2i", 0.2786, 0.6619, 0.5881], ["S", "2i", 0.3655, 0.8674, 0.4943]]}}, "notes_on_the_results": {"notes": ["DFT reaches this structure both by itself and after a learned potential has taken the relaxation's first steps. No distortion of lower symmetry was looked for, except any that an order of spins or orbitals brings, so the crystal may be unstable against one.", "The strongest bonds, judged by their lengths, form separate C₁₀H₄O₂S₄ groups, and the shortest contact between those is H–O at 2.57 Å. Between atoms other than H it is O–S at 3.01 Å.", "No moments survive from a start with parallel spins.", "The band gap is indirect, from the zone-boundary point k = (0, 0, 0.5) to a point near k = (0.15, 0.27, −0.38). At their nearest, the two edges' k-points lie 0.22 Å⁻¹ apart. The least direct gap lies at the zone-boundary point k = (0, 0, 0.5). Here k is in the reciprocal axes of the conventional cell.", "In our tests on crystals of molecules, so narrow a gap in r²SCAN+rVV10 was typically 25 to 40% narrower than HSE06's, which may itself be too narrow."]}, "run_times": {"relaxation_and_ground_state": ["The learned potential PET-MAD, first guess at the structure, which DFT may not use (40 atoms): 28 s on 4 vCPUs (AMD EPYC).", "r²SCAN+rVV10 single point, 2 runs (40 atoms, spin-polarised): 13 s (18 k-points) and 24 s (24 k-points) on 16 vCPUs (Intel Xeon).", "r²SCAN+rVV10 relaxation, 5 runs (40 atoms): from 16 s (24 k-points, 2 steps) to 49 s (90 k-points, 2 steps) on 16 vCPUs (Intel Xeon), summing to 2.4 min.", "r²SCAN+rVV10 single point with band energies, 3 runs (40 atoms, 24 k-points): from 13 s (bands at 15 k-points) to 22 s (bands at 22 k-points) on 16 vCPUs (Intel Xeon), summing to 57 s.", "Together these used 65 vCPU-minutes."]}}